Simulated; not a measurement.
{"formula": "NaCoFeF6", "space_group": "P-31c", "property": "Bader charges", "method": {"name": "r²SCAN+U (U = 2.3 eV on Co and 2.5 eV on Fe), with Bader's analysis of the density", "program": "our DFT code", "known_error": "In our tests on over 100 crystals, our DFT code's and VASP's mean charges of an element differed by 0.01 e in the median, and by about 0.3 e at most, in perchlorates, where our DFT code's match a calculation with all the electrons."}, "notes": ["A Bader charge is not an oxidation state: in a salt it's usually smaller, and in an alloy it also counts how the atoms share the space.", "Our own script averages the atoms' charges, and gives any maximum of the density on a bond between two like atoms of a non-metal or metalloid to those atoms.", "The remaining notes are on the crystal's structure and ground state.", "In our tests on five chlorides and bromides, the gap in r²SCAN with a U was up to 1.5 eV too narrow. We have tested no fluoride, whose gap may be several eV too narrow.", "r²SCAN+U can choose the wrong magnetic order, or give one to a crystal that really has none."], "caution": "The crystal's structure or ground state is in some doubt; see the notes after the results.", "values": {"mean_charges_e": {"Na": 0.92, "Co": 1.55, "Fe": 2.14, "F": -0.77}, "mean_basin_volumes_Å3": {"Na": 8.3, "Co": 9.3, "Fe": 7.3, "F": 15.0}}, "structure": {"cell": {"a": 5.273, "c": 9.562}, "sites": [["Na", "2b", 0, 0, 0], ["Co", "2c", "1/3", "2/3", 0.25], ["Fe", "2d", "2/3", "1/3", 0.25], ["F", "12i", 0.0144, 0.3647, 0.64]], "relaxed_in": "r²SCAN+U (U = 2.3 eV on Co and 2.5 eV on Fe)", "starting_structure": "a calculated one from the Alexandria database"}, "ground_state": {"method": "r²SCAN+U", "program": "our DFT code", "energy_above_hull_meV_per_atom": 17, "magnetic_order": "antiferromagnetic", "kind_of_order_is_decided_in_this_method": false}, "notes_on_the_results": {"notes": ["The remaining notes are on the crystal's structure and ground state.", "The magnetic order is undecided, since the lowest states are too close to rank with confidence."]}, "run_times": {"this_property": ["Our DFT code, r²SCAN+U single point with Bader charges (18 atoms, 196 k-points, spin-polarised): 25 s on 16 vCPUs (Intel Xeon)."]}}